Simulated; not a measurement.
{"formula": "Co", "space_group": "P6_3/mmc", "property": "surface energy and work function", "of": {"face": "(0 0 0 1)", "termination": "Co, with Co at 2.01 Å beneath it as cut"}, "method": {"name": "r²SCAN on a slab", "program": "dft", "known_error": "In our r²SCAN tests on four faces of Fe and Ni, work functions were 0.25 to 1.0 eV too low, and Fe's mean surface energy matched measurement; other magnets' are untested."}, "notes": ["The slab was started in the crystal's magnetic order, and no other was tried at the face.", "The surface stress is rough: in our test on one face of a metal, it went from 0.8 to 1.9 N/m with the mesh and the thickness.", "The moments are sizes, for each element's outermost atoms, however deep those lie. Each is within a sphere whose radius is about 0.4 of its atom's shortest bond, so a change in that bond at the face changes the value by that alone.", "The cut breaks 56.7 Co–Co (2.46 Å) bonds per nm², for the two new faces together.", "The slab is bare and stoichiometric. A learned potential (PET-OMat) chose its cut and starting positions, from which r²SCAN relaxed it. A reconstruction may have been missed, and no other thickness was tried.", "The remaining notes are on the crystal's structure and ground state.", "A real form can lie above another if it is made at high pressure or temperature. DFT can also misrank two forms, as r²SCAN puts rutile above anatase, and hcp Co above bcc.", "r²SCAN can give a metal moments that are too large, or that the real one lacks, and can choose the wrong order."], "values": {"surface_energy_J_per_m2": 2.18, "work_function_eV": 5.0, "tensile_surface_stress_averaged_over_directions_N_per_m": 1.9, "outer_atoms_move_out_from_slab_middle_A": {"Co": -0.02}, "moment_within_spheres_of_topmost_atoms_μB": {"Co": 1.96}, "their_moment_within_spheres_in_the_crystal_μB": {"Co": 1.89}}, "measured": ["The measured work function is 5 ± 0.1 eV, at room temperature, by photoelectric yield, on a polycrystalline film (Eastman, Physical Review B, 1970).", "The measured work function is 5.1 ± 0.1 eV, on the (0001) face, at room temperature, by photoemission, on a single crystal (Greuter et al., Physical Review B, 1983).", "A measured value depends on the face, and on how clean and flat the surface was.", "Measured on Co (β (HCP), P63/mmc): mean surface energy 2.1 J/m².", "Measured: work function 5.2 eV (single crystal, (0001) face, angle-resolved photoemission)."], "structure": {"cell": {"a": 2.471, "c": 4.018}, "sites": [["Co", "2c", "1/3", "2/3", 0.25]], "relaxed_in": "r²SCAN", "starting_structure": "a measured one from the Crystallography Open Database", "slab": {"atoms": 8, "thickness_A": 16.1, "surface_cell": {"a": 2.47, "b": 2.47, "gamma": 120.0}}}, "ground_state": {"method": "r²SCAN", "program": "dft", "energy_above_hull_meV_per_atom": 34, "magnetic_order": "ferromagnetic"}, "notes_on_the_results": {"notes": ["The remaining notes are on the crystal's structure and ground state.", "The crystal lies 34 meV per atom above another structure of this formula, one from the Materials Project in space group Im-3m."]}, "run_times": {"this_property": ["The learned potential PET-OMat, screening and relaxations of candidate slabs, 3 runs (at most 96 atoms): from 19 s (1 face) to 44 s (12 faces) on 16 vCPUs, summing to 84 s.", "r²SCAN relaxation in a fixed cell, 3 runs (spin-polarised, cell with vacuum): from 50 s (8 atoms, 225 k-points, 5 steps) to 5.1 min (14 atoms, 135 k-points, 4 steps) on 16 vCPUs, summing to 11 min.", "r²SCAN single point, 4 runs (spin-polarised): from 44 s (2 atoms, 8,228 k-points) to 3.3 min (2 atoms, 9,548 k-points) on 4 vCPUs (Intel Xeon), summing to 8.6 min.", "r²SCAN single point, 2 runs (14 atoms, spin-polarised, cell with vacuum): 1.7 min (308 k-points) and 1.8 min (264 k-points) on 16 vCPUs (AMD EPYC).", "Together these used 4.8 vCPU-hours.", "These runs were for 3 cuts of its faces together."]}}